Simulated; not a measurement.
{"formula": "Rb2Hg2SnTe4", "space_group": "C2/m", "property": "point defect", "of": {"defect": "Li on Hg's site"}, "method": {"name": "HSE06 supercell at one k-point, with the atoms held where r²SCAN+rVV10 left them after a search in PBEsol, and corrected for its size", "program": "VASP 6.6.1, with our DFT code for the band gap and the permittivities, and pydefect 0.10.1 for the correction"}, "notes": ["Charges from +1 to −1 were calculated, in a supercell of 54 atoms whose images lie 12.1 Å apart. There, at one mean-value k-point, away from Γ, VASP relaxed nine defect structures with PBEsol, and then, with r²SCAN+rVV10, the best at each charge that the defect held. A relaxation stops, often at its first step in the second functional, once it is predicted to gain under 4 meV more in the first or 8 meV in the second, and that gain is counted. One that runs out of steps may have up to 50 meV left. The size correction (after Kumagai and Oba) uses a static permittivity of 11 to 76 by axis.", "VASP then ran HSE06 on three of the defect's structures and on the perfect cell, with the atoms held. Those are the states that were stable in r²SCAN or might become so, and the hybrid hasn't tested any other charge. The valence-band top is the perfect cell's highest level, moved by r²SCAN's step from its k-point to the true top, and the gap of 0.7 eV is HSE06's by our DFT code. These values leave out spin–orbit coupling, which hardly changes the ground state's gap.", "This Li has no valence electron left to give once the defect's charge is −1, so at +1 the further holes are on the host's atoms. Only the nearest neighbours are listed, so longer bonds may be left out."], "caution": "Some of these results are doubtful; see the notes after them.", "values": {"host_band_gap_eV": 0.75, "stable_charges": null, "transition_levels": null}, "structure": {"cell": {"a": 17.044, "b": 4.646, "c": 8.559, "beta": 109.46}, "sites": [["Rb", "4i", 0.1297, 0, 0.5712], ["Hg", "4i", 0.334, 0, 0.0225], ["Sn", "2a", 0, 0, 0], ["Te", "4i", 0.2006, 0, 0.1894], ["Te", "4i", 0.4922, 0, 0.2533]], "relaxed_in": "r²SCAN+rVV10", "starting_structure": "a calculated one from the Alexandria database"}, "ground_state": {"method": "r²SCAN+rVV10", "program": "our DFT code", "energy_above_hull_meV_per_atom": 28, "magnetic_order": "none"}, "notes_on_the_results": {"notes": ["A charge of +1 isn't counted, since its last carriers are probably the band's own, which only so small a cell holds near the defect.", "As the Fermi level rises through the gap, the defect's charge seems to go from +1 to −1. (+1/−1) isn't settled: at a charge of 0, the search for a trapped hole found only one that has at most a quarter of its orbital on any one atom, and whose depth this method can't give. The charge of +1 may not be stable at all, since the state at a charge of 0 may lie lower.", "Counting from the valence-band top, the study from r²SCAN+rVV10's energies, in the same gap, has (0/−1) not settled.", "At a charge of −1, it has 4 Te at 2.77 to 3.03 Å and 2 Hg at 3.28 Å, where Hg had 4 Te at 2.76 to 3.06 Å. At a charge of +1, it has 4 Te at 2.78 to 2.98 Å and 2 Hg at 3.25 Å, where Hg had 4 Te at 2.76 to 3.06 Å.", "In HSE06 some of the charge is in a band at a charge of 0, so that state is left out.", "At a charge of +1 a carrier has a wide orbital, which in so small a cell gains up to 0.07 eV too much by exchange with itself, so it may be bound that much less.", "These further numbers aren't settled. A state at a charge of 0 isn't counted, since some of the charge is in a band. If it is counted, then by HSE06's own states, at +1, 0 and −1, (0/−1) lies 0.04 eV inside the valence band, and (+1/−1) lies 0.04 eV above the valence-band top. The energy of a hole in a wide orbital depends on the cell. At its one k-point, the perfect crystal's highest filled level lies 0.23 eV below the valence-band top, and the hole gains up to 0.07 eV by exchange with itself.", "The remaining notes are on the crystal's structure and ground state.", "In r²SCAN+rVV10, a gap as narrow as this crystal's is often half the real one, or less."], "on_the_method": {"known_error": "Only two deep acceptors' levels were checked, which were 0.06 and 0.13 eV deeper than measured."}}, "run_times": {"this_property": ["Our DFT code, r²SCAN single point, 2 runs (9 atoms): 14 s (36 k-points) and 34 s (135 k-points) on 4 vCPUs (Intel Xeon).", "Our DFT code, r²SCAN single point with band energies, 2 runs (9 atoms, 80 k-points): 13 s (bands at 63 k-points) and 17 s (bands at 142 k-points) on 16 vCPUs (Intel Xeon).", "Our DFT code, r²SCAN single point with band energies, 2 runs (9 atoms, 80 k-points): 36 s (bands at 4 k-points) and 46 s (bands at 30 k-points) on 4 vCPUs (Intel Xeon).", "Our DFT code, HSE06 single point with band energies (9 atoms, 72 k-points, bands at 7 k-points): 3.4 min on 32 vCPUs (Intel Xeon).", "Our DFT code, r²SCAN DFPT Γ-point phonons, permittivity and Born charges with their ground state (9 atoms, 80 k-points, 640-point k-mesh for the density and further k-points of its own for the field's response): 5.3 min on 16 vCPUs (Intel Xeon).", "Our DFT code, r²SCAN DFPT Γ-point phonons with their ground state (9 atoms, 288 k-points): 3.2 min on 16 vCPUs (Intel Xeon).", "pydefect, finite-size charge corrections, 15 runs: 2 to 4 s each on 4 vCPUs (AMD EPYC), summing to 40 s.", "Its runs, timed or not, include those on the perfect crystal, and the semilocal search for the defect's structures."]}}